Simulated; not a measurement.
{"formula": "DyMoO4Cl", "space_group": "C2/m", "property": "point defect", "of": {"defect": "interstitial H"}, "method": {"name": "HSE06 supercell at one k-point, with the atoms held where r²SCAN left them after a search in PBEsol, and corrected for its size", "program": "VASP 6.6.1, with our DFT code for the band gap and the permittivities, and pydefect 0.10.1 for the correction"}, "notes": ["Charges from +1 to −1 were calculated, in a supercell of 56 atoms whose images lie 9.9 Å apart. There, at one mean-value k-point, away from Γ, VASP relaxed twelve defect structures with PBEsol, and then, with r²SCAN, the best at each charge that the defect held. A relaxation stops, often at its first step in the second functional, once it is predicted to gain under 4 meV more in the first or 8 meV in the second, and that gain is counted. One that runs out of steps may have up to 50 meV left. The size correction (after Kumagai and Oba) uses a static permittivity of 8.2 to 9.9 by axis.", "Only its likeliest places were calculated, so a lower one may have been missed. Only the nearest neighbours are listed, so longer bonds may be left out.", "In such a compound of Mo, HSE06's gap may be too wide as well as too narrow, and the levels' depths err with it.", "The remaining notes are on the crystal's structure and ground state.", "Dy is calculated as trivalent, with its 4f electrons held in the core, so their moment and levels are left out. Its PAW file is pslibrary's, regenerated with an added f projector that was set by agreement with VASP.", "The gap in r²SCAN is usually too narrow, but the 4f levels that are left out, above all Pr's and Tb's, can really lie inside a wide gap, and make the real one narrower still."], "values": {"host_band_gap_eV": 3.8, "stable_charges": [1, 0], "transition_levels": [{"charges": "+1/0", "above_valence_band_eV": 2.57, "below_conduction_band_eV": 1.23}]}, "structure": {"cell": {"a": 10.223, "b": 7.224, "c": 6.82, "beta": 107.25}, "sites": [["Dy", "4i", 0.2229, 0, 0.1105], ["Mo", "4i", 0.3625, 0, 0.7315], ["O", "4i", 0.2953, 0, 0.4654], ["O", "4i", 0.4584, 0, 0.2007], ["O", "8j", 0.1997, 0.3106, 0.1529], ["Cl", "4i", 0.0092, 0, 0.7636]], "relaxed_in": "r²SCAN", "starting_structure": "a calculated one from the Materials Project"}, "ground_state": {"method": "r²SCAN", "program": "our DFT code", "energy_above_hull_meV_per_atom": 0, "magnetic_order_without_4f_moments": "none"}, "notes_on_the_results": {"notes": ["VASP then ran HSE06 on three of the defect's structures and on the perfect cell, with the atoms held. Those are the states that were stable in r²SCAN or might become so, and the hybrid hasn't tested any other charge. The valence-band top is the perfect cell's highest level, moved by r²SCAN's step from its k-point to the true top, and the gap of 3.8 eV is HSE06's by our DFT code. The 4f electrons of Dy are held in the core, so any band edge, level or trapping that they would bring is left out.", "As the Fermi level rises through the gap, the defect's charge goes from +1 to 0. (+1/0) lies 2.57 eV above the valence-band top and 1.23 eV below the conduction-band bottom. No negative state was found to be stable in the gap (though the crossing (0/−1) lies only 0.02 eV inside the conduction band).", "Counting from the valence-band top, the study from r²SCAN's energies, in the same gap, has (+1/0) at 2.70 eV; (0/−1) at 3.47 eV.", "At a charge of +1, it has 1 O at 1.05 Å. At a charge of 0, with one unpaired electron and 87% of the atoms' spin on one Mo, it has 1 O at 1.01 Å."], "on_the_method": {"known_error": "This sort of defect wasn't checked systematically, but donors' levels deeper than 0.1 eV were 0.3 eV from measured ones on average, and anion vacancies' 0.5 eV."}}, "run_times": {"this_property": ["Our DFT code, r²SCAN single point (14 atoms, 48 k-points): 18 s on 4 vCPUs (Intel Xeon).", "Our DFT code, HSE06 single point with band energies (14 atoms, 48 k-points, bands at 5 k-points): 2.0 min on 16 vCPUs (Intel Xeon).", "Our DFT code, r²SCAN single point with band energies (14 atoms, 84 k-points, bands at 4 k-points): 22 s on 4 vCPUs (Intel Xeon).", "Our DFT code, r²SCAN DFPT Γ-point phonons, permittivity and Born charges with their ground state (14 atoms, 48 k-points): 9.4 min on 16 vCPUs (Intel Xeon).", "pydefect, finite-size charge corrections, 14 runs: 2 to 4 s each on 4 vCPUs, summing to 30 s.", "Its runs, timed or not, include those on the perfect crystal, and the semilocal search for the defect's structures."]}}